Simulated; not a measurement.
{"formula": "FrBiO2", "space_group": "C2/c", "property": "refractive index and optical absorption", "method": {"name": "r²SCAN+rVV10 by independent particles, moved to HSE06's gap, without excitons, local fields, phonons or spin–orbit coupling", "program": "dft", "known_error": "In our tests on 54 crystals with direct gaps over 1.2 eV, it missed the refractive index measured below the gap by 3% on average, while Abbe numbers were about a quarter too high, and absorption near the edge was often only half the measured."}, "notes": ["If p, d or f levels of Bi form a band edge, spin–orbit coupling mixes them, which can brighten a weak or forbidden transition, though not one that parity forbids, and can shrink the spread between polarisations.", "The onsets share the error of HSE06's gap. In our tests on 150 semiconductors to which it gave 1 to 4 eV, HSE06 missed the measured gap by 0.3 eV on average, and was up to about 1 eV too narrow in ionic ones.", "Coordinates of k are in the reciprocal axes of the conventional cell.", "The remaining notes are on the crystal's structure and ground state.", "Nearly all the compounds of Fr from which the hull is built are copies of like elements' compounds, so a missing competing phase is likelier than usual.", "Without spin–orbit coupling, a wide gap in r²SCAN+rVV10 of an oxide of Bi is typically within about 10% of the measured edge of absorption."], "caution": "Some of these results are doubtful; see the notes after them.", "values": {"refractive_index_at_long_wavelengths": 1.99, "electronic_permittivity": 3.98, "refractive_index_at_589_nm": 2.06, "refractive_index_at_589_nm_by_polarisation": {"along b": 1.99, "nearly perpendicular to the bc plane": 2.03, "at 5° from c": 2.16}, "birefringence_at_long_wavelengths": 0.144, "birefringence_at_589_nm": 0.168, "abbe_number": 20, "onset_of_direct_absorption_at_1_per_μm_eV": 3.53, "onset_above_band_gap_eV": 0.11, "onset_of_direct_absorption_at_10_per_μm_eV": 4.14, "direct_absorption_at_589_nm_per_μm": 0, "efficiency_of_an_ideal_solar_cell_0.5_μm_thick_by_direct_absorption_percent": 0.9}, "structure": {"cell": {"a": 8.284, "b": 9.459, "c": 5.95, "beta": 121.79}, "sites": [["Fr", "4e", 0, 0.1431, 0.25], ["Bi", "4e", 0, 0.5872, 0.25], ["O", "8f", 0.1738, 0.4478, 0.2033]], "relaxed_in": "r²SCAN+rVV10", "starting_structure": "a guess, made by putting other elements into another crystal's structure, with its cell estimated from like compounds, by learned potentials and a fit to DFT's volumes"}, "ground_state": {"method": "r²SCAN+rVV10", "program": "dft", "energy_above_hull_meV_per_atom": 0, "magnetic_order": "none"}, "notes_on_the_results": {"notes": ["Every transition is moved up by 0.71 eV, which makes the least direct gap 3.46 eV, as in HSE06. The band gap in HSE06 is 3.43 eV, and without phonons nothing is absorbed between the two.", "The transition across r²SCAN+rVV10's least direct gap, at a point near k = (0.14, 1, 0.09), is weak: its Kane energy 2|p|²/m is 0.20 eV, as a mean over polarisations. The first transition at that point whose mean Kane energy is 1 eV or more lies 0.63 eV higher.", "Some polarisation reaches 1 per μm at 3.47 eV, and at 4.06 eV all of them do, a spread of 0.60 eV. The first polarisation lies along b and the last at 27° from c, 90° apart. In between, the strongest absorption falls back to 1.9 per μm, at 3.91 eV.", "Up to 10 eV, the mean ε₂, smoothed by 0.1 eV, has peaks of 3.4 at 5.2 eV and 4.8 at 6.0 eV.", "Spin–orbit coupling, which is left out, narrows the least direct gap by 0.07 eV, and may move the onsets by as much."]}, "run_times": {"this_property": ["HSE06 single point with band energies (8 atoms, 48 k-points, bands at 3 k-points): 14 s on 16 vCPUs (Intel Xeon).", "r²SCAN+rVV10 single point with independent-particle optics, 2 runs (8 atoms, 80 k-points): 36 s (1 k-point for the optics, 17 empty bands) and 7.4 min (37 empty bands, k·p interpolation between the k-points) on 4 vCPUs (Intel Xeon).", "Together these used 36 vCPU-minutes."]}}